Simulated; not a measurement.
{"formula": "Ta4SiP", "space_group": "P4/mcc", "property": "electric field gradients and quadrupole couplings", "method": {"name": "r²SCAN", "program": "dft", "known_error": "In our tests on 74 crystals, 83 quadrupole couplings of various elements lay typically 10% from the measured ones, and within 25% four times in five, though small ones can be far off."}, "notes": ["The gradients are for atoms at rest. Vzz is the tensor's principal value of largest size. A coupling is the size of eQVzz/h, for the isotope's tabulated quadrupole moment Q (Stone, IAEA, INDC(NDS)-0833, 2021).", "Spin–orbit coupling is left out, which can move the gradients at and beside Ta. In our tests it moved some heavy elements' by next to nothing, and Bi's in Bi₂Se₃ by over half."], "caution": "Some of these results are doubtful; see the notes after them.", "structure": {"cell": {"a": 6.069, "c": 5.118}, "sites": [["Ta", "8m", 0.1689, 0.3391, 0], ["Si", "2a", 0, 0, 0.25], ["P", "2c", 0.5, 0.5, 0.25]], "relaxed_in": "r²SCAN", "starting_structure": "a calculated one from the Alexandria database"}, "values": {"sites": {"Ta": {"Vzz_1e21_V_per_m2": -13.4, "asymmetry": 0.73, "Vzz_axis": "at right angles to c (towards a neighbouring Ta)", "isotope": "181Ta", "quadrupole_coupling_size_MHz": 1024, "highest_NQR_line_MHz": 207}, "Si": {"Vzz_1e21_V_per_m2": 4.16, "asymmetry": 0.0}, "P": {"Vzz_1e21_V_per_m2": 6.49, "asymmetry": 0.0}}}, "ground_state": {"method": "r²SCAN", "program": "dft", "energy_above_hull_meV_per_atom": 71, "magnetic_order": "none"}, "notes_on_the_results": {"notes": ["By Löwdin's projections, Ta's d orbitals hold 4.19 electrons, and dxy + dx²−y² − (dxz + dyz)/2 − dz² is −0.09, with z along the axis of Vzz. These counts move charge from anions to cations, so they compare only between sites with like neighbours, and to about 0.03 electron. A positive imbalance makes Vzz more positive, but uneven p orbitals, which aren't counted, often outweigh it.", "At Si and P, a coarser mesh of k-points may change the gradient by up to a quarter, or by 0.04 × 10²¹ V/m² where it is small."]}, "run_times": {"this_property": ["r²SCAN single point with electric field gradients (12 atoms, 1,008 k-points): 7 s on 16 vCPUs (AMD EPYC).", "r²SCAN single point with electric field gradients (12 atoms, 448 k-points): 13 s on 4 vCPUs (AMD EPYC).", "r²SCAN single point (12 atoms, 448 k-points): 22 s on 4 vCPUs (AMD EPYC).", "Together these used 4.2 vCPU-minutes."]}}